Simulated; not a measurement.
{"formula": "Co3Ir2", "space_group": "P2/c", "property": "plasma frequency and Fermi velocity", "method": {"name": "r²SCAN", "program": "The DFT code and BoltzTraP2 26.3.1", "known_error": "In our tests on 28 metals, its plasma frequencies missed the measured ones by 13% in the median and were mostly too high, most of all in the magnets Fe and FeSn, at 1.7 and 2.6 times the measured."}, "notes": ["BoltzTraP2 interpolated the bands from 1738 irreducible k-points. The sums over the Fermi surface are at 300 K, without spin–orbit coupling. The plasma frequency is Drude's, unscreened. All electrons are taken to have one mean free path λ, which isn't calculated. Correlations that make electrons heavier are left out.", "These are the figures of the magnetic order that is given, and can change much with that order.", "The remaining notes are on the crystal's structure and ground state.", "r²SCAN puts the magnetic metals Cr, Fe and Co too low in energy beside many of their compounds, so one that has been made can seem unstable, most of all where that element is among its competing phases.", "r²SCAN can give a metal moments that are too large, or that the real one lacks, and can choose the wrong order."], "structure": {"cell": {"a": 11.41, "b": 4.479, "c": 4.933, "beta": 96.78}, "sites": [["Co", "2e", 0, 0.0824, 0.25], ["Co", "2f", 0.5, 0.589, 0.25], ["Co", "4g", 0.0856, 0.4083, 0.9189], ["Co", "4g", 0.409, 0.086, 0.3668], ["Ir", "4g", 0.1962, 0.0958, 0.5763], ["Ir", "4g", 0.3099, 0.4073, 0.9742]], "relaxed_in": "r²SCAN", "starting_structure": "a calculated one from the Alexandria database"}, "values": {"plasma_frequency_eV": 2.46, "rms_fermi_velocity_1e5_m_per_s": 1.83, "resistivity_times_mean_free_path_1e-16_ohm_m2": 17.1, "lowest_plasma_frequency_eV": 2.23, "highest_plasma_frequency_eV": 2.81, "resistivity_times_mean_free_path_along_best_axis_1e-16_ohm_m2": 14.7, "resistivity_times_mean_free_path_along_worst_axis_1e-16_ohm_m2": 20.1, "spin_polarisation_of_current_percent": 30}, "ground_state": {"method": "r²SCAN", "program": "dft", "energy_above_hull_meV_per_atom": 72, "magnetic_order": "ferromagnetic"}, "notes_on_the_results": {"notes": ["The plasma frequency is 2.81 eV at 5° from [10−1], 2.31 at 27° from the normal to the ab plane and 2.23 along b, with a root mean square of 2.46.", "The resistivity times λ is 14.7 × 10⁻¹⁶ Ω m² at 18° from [10−1], 17.4 at 25° from [101] and 20.1 along b, with a harmonic mean of 17.1.", "The mean plasma frequency is 1.99 eV for the majority spin and 1.45 eV for the minority spin, which add in squares. In these sums the two spins have 0.32 and 0.55 states per eV and atom, with root-mean-square velocities of 2.43 and 1.36 × 10⁵ m/s. With one relaxation time, the current's spin polarisation is 30%, in favour of the majority spin."]}, "run_times": {"this_property": ["r²SCAN single point with band energies, 22 runs (20 atoms, 384 k-points, spin-polarised): from 79 s (bands at 194 k-points) to 3.1 min (bands at 160 k-points) on 16 vCPUs (Intel Xeon), summing to 51 min.", "BoltzTraP2, band interpolation and Boltzmann transport, 4 runs (20 atoms): from 4 s (27 bands, 88 irreducible k-points) to 20 s (29 bands, 1,738 irreducible k-points) on 4 vCPUs (AMD EPYC), summing to 37 s.", "Together these used 14 vCPU-hours."]}}